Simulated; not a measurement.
{"formula": "PtAu2Sn3", "space_group": "R-3c", "property": "orbital make-up of the electronic states", "method": {"name": "r²SCAN, with Löwdin's projections of the states", "program": "our DFT code", "known_error": "In our tests on 61 crystals, our DFT code and VASP agreed within 0.05 eV on a centre and 1 point on a share nine times in ten, but another choice of orbitals often changes a share by 10 to 60% of itself, and typically moves a centre by 0.1 eV, or by 0.3 for an early metal's d and 0.7 for a metal's p."}, "notes": ["Our DFT code projects the states on free atoms' orbitals, made orthogonal by Löwdin's method, and our own script averages over energy, so counts and shares are approximate.", "A shell's centre is the mean energy of the middle 80% of its filled states, over all its element's atoms, and its marks are the means around their 10% and 90% points. Its count includes its share of the bonds, so a formally empty shell has one too.", "Energies are from the Fermi level, and states are counted down to −12 eV, or −17 for Sn 5s and Sn 5p. A shell may have gaps between its marks, so its centre is a mean and needn't be a level. Weight in a distant band can pull a mark far out, and the centre too.", "Densities of states are of both spins, and are converged to about 5%, except beside narrow peaks and in dips. Those at the Fermi level are averaged over about 0.1 eV, so beside a steep edge they take in its tail.", "The rest of the states lies in shells that aren't named, such as most elements' outer s, or in no orbital, as between the atoms. Most metals' empty p shells aren't projected on, so their neighbours' counts and shares take in part of that weight.", "These states are calculated without spin–orbit coupling, which would split Au 5d, Pt 5d and Sn 5p."], "structure": {"cell": {"a": 7.343, "c": 16.856}, "sites": [["Pt", "6b", 0, 0, 0], ["Au", "12c", 0, 0, 0.1687], ["Sn", "18e", 0.3447, 0, 0.25]], "relaxed_in": "r²SCAN", "starting_structure": "a calculated one from the Alexandria database"}, "values": {"filled_shells": {"Pt 5d": {"electrons_per_atom": 9.1, "centre_eV": -3.55, "lower_mark_eV": -5.7, "upper_mark_eV": -1.9}, "Au 5d": {"electrons_per_atom": 9.6, "centre_eV": -5.32, "lower_mark_eV": -6.8, "upper_mark_eV": -3.6}, "Sn 5s": {"electrons_per_atom": 1.6, "centre_eV": -7.35, "lower_mark_eV": -9.9, "upper_mark_eV": -1.8}, "Sn 5p": {"electrons_per_atom": 2.6, "centre_eV": -3.58, "lower_mark_eV": -7.2, "upper_mark_eV": -0.6}}, "states_at_the_fermi_level_per_eV_per_atom": 0.34, "mean_states_per_eV_per_atom_in_ranges_from_the_fermi_level": {"−1.5 to 0 eV": 0.43, "−0.3 to 0 eV": 0.38, "0 to 0.3 eV": 0.29, "0 to 1.5 eV": 0.35}, "shares_at_the_fermi_level_percent": {"Sn 5p": 55, "Sn 5s": 15, "Pt 5d": 11, "Au 5d": 9, "the rest": 11}, "states_at_the_fermi_level_per_eV_per_atom_of_its_element": {"Pt 5d": 0.22, "Au 5d": 0.092, "Sn 5s": 0.1, "Sn 5p": 0.37}}, "ground_state": {"method": "r²SCAN", "program": "our DFT code", "energy_above_hull_meV_per_atom": 19, "magnetic_order": "none"}, "notes_on_the_results": {"notes": ["Within 1.5 eV of the Fermi level the density of states, per eV and atom and averaged over about 0.1 eV, is highest (0.56) at −0.45 eV. Within 1.5 eV of the Fermi level it is lowest (0.27) at +0.20 eV."]}, "run_times": {"this_property": ["Our DFT code, r²SCAN single point with density of states (12 atoms, 6×6×6 k-mesh, 11×11×11 k-mesh for the density of states): 18 s on 16 vCPUs (AMD EPYC)."]}}